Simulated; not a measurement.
{"material": "amorphous Mg₁O₀.₆₁N₀.₂₆ on GaN", "family": "amorphous insulators on GaN and silicon carbide", "design": {"channel": "GaN", "host": "Mg", "guest": null, "share": 0.1, "nitrogen": 0.3}, "what": "one cell of amorphous Mg₁O₀.₆₁N₀.₂₆", "formula": "Mg75N20O45", "method": "Quenched from the melt with the learned potential PET-MAD, which also gave the vibrations, and relaxed with its cell in r²SCAN (our DFT code). The gap with vibrations is from one snapshot, so its difference from the gap at rest is noisy. A gap is at Γ. It passes over one filled level for every 20 anions, and up to as many empty ones that are spread over fewer than ten atoms. The optical permittivity is from r²SCAN in VASP.", "check_against_measurements": {"summary": "Barriers for holes were compared with 18 photoemission values from three groups, mostly of simple oxides on GaN. A change of insulator within one group's values was 0.63 eV off, against 1.03 eV for predicting no change, but among the metal oxides alone it was hardly better than predicting no change. Barriers for electrons failed the same check (1.6 eV off, no better than no change), and oxynitrides, the interface's own dipole and the other properties are unchecked.", "properties": {"barrier for holes": {"bar": "missed, with an error in a change of 0.63 eV, where 0.5 was allowed and predicting no change gives 1.03", "least_change_taken_as_resolved": "0.65 eV"}}, "failed": {"barrier for electrons": "an error in a change of 1.63 eV, against a bar of 0.50 and 1.60 for predicting no change"}}, "known_limit": "Against 12 measured cases on GaN and SiC, ten of this method's conduction edges were within about 0.8 eV, as often high as low. MgO's was about 3 eV too low, and that of an oxide of Al and Ti 1.5 eV too high. So a change in the barrier for electrons between insulators was no better than predicting none.", "caveats": ["By our own rule, a cell is partly crystallised if its cations' strongest Bragg peak is over half a perfect crystal's. Glassy ones have 0.15 to 0.4 of it, and some lie between.", "The hybrid's gaps of these glasses can miss those of real films by about 2 eV either way. Silica's is 9.9 eV against a measured 8.9 (Afanas'ev and Stesmans, 2000), and MgO's barriers on GaN are 2.3 eV for holes and 0.1 for electrons, against a measured 1.2 and 2.8 (Supardan and colleagues, 2019)."], "quench_ps": 13.8, "partly_crystallised": false, "density_g_cm3": 2.743, "optical_permittivity_zz": 3.708, "gap_ev": {"r2scan": 1.882, "hse06": 2.544, "dielectric_dependent_pbe0": 3.398, "dielectric_dependent_pbe0_with_vibrations": 3.06}, "cations": {"Mg": {"anions_around": 4.24, "median_bond_angstrom": 2.056}}, "largest_force_left_ev_angstrom": 0.03, "structure_from_learned_potential": {"lattice_angstrom": [[11.95, 0.0, 0.0], [0.0, 11.95, 0.0], [0.0, 0.0, 11.95]], "sites_fractional": [["Mg", 0.312, 0.5541, 0.2944], ["Mg", 0.0495, 0.2631, 0.3875], ["N", 0.0091, 0.3048, 0.2215], ["O", 0.3369, 0.5808, 0.728], ["Mg", 0.948, 0.1432, 0.2081], ["Mg", 0.8347, 0.3381, 0.2684], ["Mg", 0.166, 0.0052, 0.384], ["Mg", 0.2868, 0.3354, 0.4508], ["O", 0.01, 0.7885, 0.9336], ["O", 0.6632, 0.7145, 0.7717], ["N", 0.278, 0.9227, 0.4906], ["Mg", 0.8969, 0.8246, 0.0634], ["Mg", 0.4955, 0.4545, 0.3839], ["O", 0.8934, 0.0711, 0.8751], ["O", 0.8296, 0.7272, 0.2006], ["O", 0.8347, 0.0847, 0.5665], ["N", 0.0478, 0.966, 0.656], ["Mg", 0.7194, 0.8572, 0.4272], ["Mg", 0.9972, 0.0293, 0.9964], ["Mg", 0.9532, 0.9264, 0.2931], ["Mg", 0.0983, 0.3526, 0.6463], ["O", 0.8583, 0.5176, 0.6126], ["Mg", 0.7429, 0.7402, 0.6249], ["O", 0.3702, 0.3392, 0.5974], ["Mg", 0.1536, 0.1186, 0.7413], ["N", 0.8703, 0.302, 0.4387], ["Mg", 0.1758, 0.7519, 0.935], ["Mg", 0.0597, 0.7392, 0.3879], ["Mg", 0.4535, 0.1469, 0.1058], ["Mg", 0.6908, 0.231, 0.0676], ["Mg", 0.8201, 0.7355, 0.845], ["N", 0.5415, 0.2974, 0.1204], ["O", 0.4612, 0.7601, 0.42], ["Mg", 0.0035, 0.6149, 0.9519], ["Mg", 0.6974, 0.3098, 0.4675], ["Mg", 0.6532, 0.2306, 0.7979], ["Mg", 0.8309, 0.681, 0.3644], ["O", 0.237, 0.8455, 0.0437], ["Mg", 0.4375, 0.8772, 0.5372], ["Mg", 0.5282, 0.354, 0.6533], ["Mg", 0.9614, 0.8409, 0.5771], ["Mg", 0.0725, 0.4833, 0.2595], ["Mg", 0.8874, 0.5793, 0.174], ["O", 0.9791, 0.0778, 0.3715], ["Mg", 0.4038, 0.8157, 0.0394], ["Mg", 0.9811, 0.3862, 0.0662], ["Mg", 0.3272, 0.1725, 0.2897], ["O", 0.4759, 0.7712, 0.6534], ["O", 0.231, 0.4365, 0.216], ["N", 0.0343, 0.5519, 0.1047], ["Mg", 0.6156, 0.7104, 0.9469], ["O", 0.7987, 0.4419, 0.1388], ["N", 0.9156, 0.9861, 0.1364], ["Mg", 0.8178, 0.1364, 0.4035], ["O", 0.3133, 0.1153, 0.694], ["O", 0.943, 0.3655, 0.9047], ["O", 0.6575, 0.0721, 0.0345], ["Mg", 0.1987, 0.4986, 0.0621], ["N", 0.6518, 0.923, 0.2832], ["Mg", 0.21, 0.2166, 0.9556], ["Mg", 0.3198, 0.0843, 0.5337], ["Mg", 0.6929, 0.8048, 0.1504], ["Mg", 0.5126, 0.6345, 0.7404], ["Mg", 0.3409, 0.2695, 0.7392], ["O", 0.1033, 0.4098, 0.4749], ["O", 0.6441, 0.3893, 0.3369], ["O", 0.3632, 0.8226, 0.2285], ["O", 0.4545, 0.9313, 0.8165], ["O", 0.5451, 0.7521, 0.1143], ["Mg", 0.5425, 0.0053, 0.9311], ["O", 0.1943, 0.2891, 0.799], ["Mg", 0.853, 0.2541, 0.606], ["O", 0.6971, 0.3181, 0.9286], ["Mg", 0.1805, 0.8546, 0.6097], ["Mg", 0.3047, 0.7958, 0.3837], ["O", 0.2057, 0.7968, 0.7755], ["N", 0.2818, 0.1728, 0.1155], ["N", 0.6411, 0.0545, 0.7784], ["Mg", 0.1816, 0.6304, 0.7272], ["O", 0.8868, 0.756, 0.6929], ["Mg", 0.533, 0.3734, 0.9597], ["O", 0.3216, 0.5084, 0.4496], ["Mg", 0.2028, 0.7947, 0.1928], ["O", 0.7833, 0.1854, 0.2156], ["N", 0.2102, 0.1724, 0.4197], ["N", 0.7469, 0.8286, 0.9761], ["Mg", 0.933, 0.4553, 0.4739], ["O", 0.4705, 0.0928, 0.2695], ["O", 0.4892, 0.2963, 0.8075], ["O", 0.4936, 0.0342, 0.5508], ["Mg", 0.3782, 0.5025, 0.598], ["O", 0.6546, 0.1602, 0.4239], ["Mg", 0.4759, 0.5927, 0.0663], ["O", 0.1083, 0.8743, 0.2988], ["Mg", 0.3732, 0.797, 0.7876], ["N", 0.098, 0.7061, 0.5548], ["Mg", 0.9064, 0.4647, 0.7759], ["Mg", 0.5605, 0.0373, 0.3932], ["Mg", 0.5495, 0.6739, 0.5182], ["O", 0.1977, 0.6666, 0.3238], ["N", 0.4399, 0.6952, 0.914], ["O", 0.6153, 0.5311, 0.0078], ["O", 0.8544, 0.5783, 0.8874], ["Mg", 0.9764, 0.6255, 0.6446], ["O", 0.3711, 0.4662, 0.0149], ["O", 0.9481, 0.5675, 0.3473], ["Mg", 0.7421, 0.0297, 0.1714], ["O", 0.7073, 0.6929, 0.4684], ["N", 0.066, 0.5038, 0.7259], ["Mg", 0.4642, 0.0602, 0.719], ["Mg", 0.4908, 0.7137, 0.2662], ["O", 0.4334, 0.9847, 0.0525], ["Mg", 0.8998, 0.0467, 0.7141], ["O", 0.1775, 0.5885, 0.917], ["Mg", 0.487, 0.9385, 0.2063], ["O", 0.902, 0.8239, 0.4188], ["Mg", 0.755, 0.9974, 0.9192], ["Mg", 0.2607, 0.0115, 0.0336], ["Mg", 0.1669, 0.288, 0.1632], ["N", 0.4715, 0.545, 0.236], ["N", 0.0013, 0.2105, 0.6786], ["N", 0.1373, 0.0614, 0.9097], ["Mg", 0.1703, 0.5677, 0.4803], ["Mg", 0.1161, 0.4186, 0.8641], ["Mg", 0.6265, 0.4537, 0.1773], ["N", 0.5454, 0.5233, 0.5975], ["Mg", 0.7048, 0.481, 0.6203], ["N", 0.693, 0.31, 0.6425], ["Mg", 0.5628, 0.2447, 0.2899], ["Mg", 0.762, 0.4636, 0.9712], ["Mg", 0.3956, 0.3836, 0.1676], ["O", 0.4102, 0.3144, 0.3351], ["Mg", 0.9659, 0.218, 0.8463], ["Mg", 0.0082, 0.0923, 0.5425], ["O", 0.14, 0.352, 0.0128], ["Mg", 0.6714, 0.0606, 0.6012], ["Mg", 0.0802, 0.9075, 0.8155], ["Mg", 0.5957, 0.8731, 0.733], ["Mg", 0.34, 0.5628, 0.8878], ["O", 0.6817, 0.8907, 0.5839]]}, "structure_after_r2scan": {"lattice_angstrom": [[12.12, -0.031, 0.062], [-0.031, 11.88, 0.091], [0.062, 0.091, 11.871]], "sites_fractional": [["Mg", 0.3115, 0.5531, 0.2944], ["Mg", 0.0503, 0.2646, 0.386], ["N", 0.0104, 0.3047, 0.2203], ["O", 0.332, 0.5817, 0.7258], ["Mg", 0.949, 0.1421, 0.206], ["Mg", 0.8405, 0.3357, 0.2653], ["Mg", 0.1634, 0.0036, 0.3867], ["Mg", 0.2867, 0.333, 0.4537], ["O", 0.0133, 0.7932, 0.9359], ["O", 0.6626, 0.7178, 0.7722], ["N", 0.2776, 0.9211, 0.489], ["Mg", 0.8939, 0.823, 0.0643], ["Mg", 0.4894, 0.4521, 0.3841], ["O", 0.8949, 0.0654, 0.875], ["O", 0.825, 0.7238, 0.2008], ["O", 0.8375, 0.0859, 0.5678], ["N", 0.0494, 0.9659, 0.6529], ["Mg", 0.7211, 0.8583, 0.424], ["Mg", 0.9989, 0.0203, 0.9951], ["Mg", 0.957, 0.9264, 0.2934], ["Mg", 0.0954, 0.3554, 0.6477], ["O", 0.8595, 0.5134, 0.6133], ["Mg", 0.7422, 0.7453, 0.6249], ["O", 0.378, 0.3384, 0.5954], ["Mg", 0.1545, 0.1236, 0.7406], ["N", 0.8697, 0.3032, 0.4365], ["Mg", 0.1761, 0.7541, 0.9355], ["Mg", 0.056, 0.7326, 0.3855], ["Mg", 0.4506, 0.1488, 0.1067], ["Mg", 0.6894, 0.2304, 0.0689], ["Mg", 0.8163, 0.7351, 0.8441], ["N", 0.5411, 0.297, 0.1218], ["O", 0.4562, 0.7534, 0.422], ["Mg", 0.0036, 0.6173, 0.9495], ["Mg", 0.698, 0.3075, 0.4665], ["Mg", 0.6548, 0.2296, 0.7985], ["Mg", 0.8296, 0.6807, 0.3652], ["O", 0.2408, 0.8458, 0.0423], ["Mg", 0.4335, 0.8753, 0.5361], ["Mg", 0.5312, 0.3545, 0.6557], ["Mg", 0.9638, 0.8411, 0.5743], ["Mg", 0.0768, 0.4915, 0.2595], ["Mg", 0.8881, 0.5783, 0.1745], ["O", 0.9804, 0.0775, 0.3709], ["Mg", 0.4051, 0.8176, 0.0362], ["Mg", 0.9862, 0.3865, 0.0654], ["Mg", 0.325, 0.1696, 0.2912], ["O", 0.4779, 0.7731, 0.6545], ["O", 0.2311, 0.4374, 0.2157], ["N", 0.0342, 0.5532, 0.1034], ["Mg", 0.6148, 0.7133, 0.9471], ["O", 0.7954, 0.4444, 0.1427], ["N", 0.9151, 0.9836, 0.1374], ["Mg", 0.8206, 0.1366, 0.4038], ["O", 0.3129, 0.1163, 0.6939], ["O", 0.9466, 0.3619, 0.9062], ["O", 0.6603, 0.0711, 0.0342], ["Mg", 0.1991, 0.5002, 0.0611], ["N", 0.6489, 0.9206, 0.2812], ["Mg", 0.2074, 0.2171, 0.9556], ["Mg", 0.3191, 0.0822, 0.5339], ["Mg", 0.6912, 0.8039, 0.1494], ["Mg", 0.5145, 0.6365, 0.7449], ["Mg", 0.342, 0.2707, 0.739], ["O", 0.1018, 0.4106, 0.4759], ["O", 0.6344, 0.3877, 0.3415], ["O", 0.3623, 0.8204, 0.2286], ["O", 0.4537, 0.9338, 0.8184], ["O", 0.5439, 0.7547, 0.1128], ["Mg", 0.5443, 0.0089, 0.9299], ["O", 0.1955, 0.2918, 0.7954], ["Mg", 0.853, 0.2551, 0.6062], ["O", 0.6976, 0.3199, 0.9281], ["Mg", 0.1789, 0.8536, 0.6086], ["Mg", 0.3022, 0.7923, 0.3847], ["O", 0.2073, 0.7989, 0.7747], ["N", 0.2809, 0.1722, 0.1166], ["N", 0.6417, 0.0537, 0.7781], ["Mg", 0.1794, 0.6314, 0.729], ["O", 0.8848, 0.7565, 0.6906], ["Mg", 0.5345, 0.3738, 0.959], ["O", 0.321, 0.5073, 0.4517], ["Mg", 0.2041, 0.7951, 0.1928], ["O", 0.787, 0.1843, 0.2144], ["N", 0.207, 0.1721, 0.4219], ["N", 0.7476, 0.8273, 0.9763], ["Mg", 0.9342, 0.4549, 0.4735], ["O", 0.4685, 0.0914, 0.2724], ["O", 0.4891, 0.2918, 0.8095], ["O", 0.4897, 0.0324, 0.5502], ["Mg", 0.3818, 0.5035, 0.5995], ["O", 0.6581, 0.1544, 0.4265], ["Mg", 0.4749, 0.5923, 0.0643], ["O", 0.1088, 0.8725, 0.2995], ["Mg", 0.3736, 0.7994, 0.7865], ["N", 0.0964, 0.7072, 0.5538], ["Mg", 0.9073, 0.4629, 0.7787], ["Mg", 0.5618, 0.0337, 0.3938], ["Mg", 0.5509, 0.6751, 0.5212], ["O", 0.1942, 0.6613, 0.3223], ["N", 0.4409, 0.6954, 0.9125], ["O", 0.614, 0.5322, 0.0068], ["O", 0.8558, 0.578, 0.8882], ["Mg", 0.9745, 0.6256, 0.6442], ["O", 0.3709, 0.4662, 0.0139], ["O", 0.9508, 0.5725, 0.3487], ["Mg", 0.7442, 0.0282, 0.1717], ["O", 0.7069, 0.6923, 0.47], ["N", 0.0638, 0.5059, 0.7267], ["Mg", 0.4636, 0.0628, 0.7171], ["Mg", 0.4893, 0.7128, 0.2663], ["O", 0.4345, 0.9878, 0.0517], ["Mg", 0.9029, 0.0429, 0.7133], ["O", 0.1789, 0.5907, 0.9153], ["Mg", 0.488, 0.9379, 0.2047], ["O", 0.9005, 0.8231, 0.4177], ["Mg", 0.7543, 0.9961, 0.9176], ["Mg", 0.2631, 0.0123, 0.0318], ["Mg", 0.1681, 0.2892, 0.1645], ["N", 0.4693, 0.544, 0.2351], ["N", 0.0006, 0.2124, 0.6787], ["N", 0.138, 0.0619, 0.9093], ["Mg", 0.1715, 0.5667, 0.4846], ["Mg", 0.1174, 0.4198, 0.8631], ["Mg", 0.6235, 0.4532, 0.1798], ["N", 0.5471, 0.5254, 0.6063], ["Mg", 0.7058, 0.4823, 0.6204], ["N", 0.6931, 0.309, 0.6416], ["Mg", 0.5567, 0.244, 0.2925], ["Mg", 0.7599, 0.4661, 0.9745], ["Mg", 0.3953, 0.3841, 0.1668], ["O", 0.4055, 0.312, 0.335], ["Mg", 0.9653, 0.2145, 0.8472], ["Mg", 0.0103, 0.096, 0.5424], ["O", 0.1426, 0.3536, 0.0125], ["Mg", 0.6747, 0.0643, 0.5995], ["Mg", 0.0843, 0.9103, 0.8138], ["Mg", 0.594, 0.8771, 0.7303], ["Mg", 0.3395, 0.5641, 0.8861], ["O", 0.6819, 0.8942, 0.5799]]}, "run_times": ["r²SCAN and HSE06 on the channel's crystal in our DFT code (4 atoms): 11 s on 16 vCPUs (Intel Xeon).", "melt, quench and vibrations of the glass with PET-MAD, 6 runs (140 atoms): 3,152 to 3,461 s each on 4 vCPUs (AMD EPYC).", "r²SCAN relaxation of the glass in our DFT code, 6 runs (140 atoms): 93 to 361 s each on 16 vCPUs (AMD EPYC).", "levels of the glass in our DFT code, once with HSE06 and twice with dielectric-dependent PBE0, 6 runs (140 atoms): 344 to 725 s each on 16 vCPUs (AMD EPYC, Intel Xeon).", "melt and quench of the insulator on the channel with PET-MAD, 10 runs (322 atoms): 1,513 to 9,881 s each on 16 vCPUs (AMD EPYC).", "r²SCAN relaxation of the stack in our DFT code, 10 runs (412 atoms): 320 to 718 s each on 16 vCPUs (AMD EPYC, Intel Xeon)."]}